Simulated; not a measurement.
{"formula": "C16H12Br2CuN8", "space_group": "P-1", "property": "band gap", "method": {"name": "HSE06, without phonons or spin–orbit coupling", "program": "dft", "known_error": "In our tests on 44 magnetic insulators of 3d metals, HSE06 missed the measured gap, mostly an edge of absorption, by 0.7 eV on average, and was usually too wide."}, "notes": ["The least direct gap is taken within one spin.", "Excitations within a partly filled d shell can absorb light far below this gap.", "Coordinates of k are in the reciprocal axes of the conventional cell.", "The remaining notes are on the crystal's structure and ground state.", "r²SCAN+rVV10 can choose the wrong magnetic order, or give one to a crystal that really has none."], "caution": "The crystal's structure or ground state is in some doubt; see the notes after the results.", "values": {"band_gap_eV": 2.9, "gap_type": "between opposite spins", "valence_top_at": "zone-boundary point k = (0.5, −0.5, 0)", "conduction_bottom_at": "Γ", "least_direct_gap_eV": 2.99, "least_direct_gap_at": "zone-boundary point k = (0.5, 0, 0)", "sizes_of_the_largest_moments_within_atomic_spheres_μB": {"Cu": 0.63}}, "structure": {"cell": {"a": 7.628, "b": 8.082, "c": 8.774, "alpha": 115.64, "beta": 105.42, "gamma": 101.81}, "sites": [["Cu", "1a", 0, 0, 0], ["C", "2i", 0.0987, 0.3045, 0.691], ["C", "2i", 0.221, 0.4021, 0.3604], ["C", "2i", 0.2316, 0.4781, 0.5413], ["C", "2i", 0.2551, 0.2746, 0.8018], ["C", "2i", 0.3085, 0.5257, 0.3075], ["C", "2i", 0.3227, 0.6782, 0.6762], ["C", "2i", 0.3998, 0.7238, 0.4407], ["C", "2i", 0.4049, 0.7991, 0.6208], ["N", "2i", 0.0698, 0.1527, 0.3768], ["N", "2i", 0.1182, 0.202, 0.2668], ["N", "2i", 0.1358, 0.3161, 0.5416], ["N", "2i", 0.3776, 0.2515, 0.891], ["H", "2i", 0.038, 0.8181, 0.3665], ["H", "2i", 0.0831, 0.4411, 0.7802], ["H", "2i", 0.3043, 0.469, 0.1696], ["H", "2i", 0.3303, 0.7348, 0.8156], ["H", "2i", 0.4687, 0.8247, 0.4048], ["H", "2i", 0.4786, 0.9557, 0.72], ["Br", "2i", 0.1397, 0.7831, 0.0615]], "relaxed_in": "r²SCAN+rVV10", "starting_structure": "a measured one from the Crystallography Open Database"}, "ground_state": {"method": "r²SCAN+rVV10", "program": "dft", "energy_above_hull_meV_per_atom": 325, "band_gap_eV": 1.26, "magnetic_order": "ferromagnetic", "kind_of_order_is_decided_in_this_method": false}, "notes_on_the_results": {"notes": ["The valence top is in the majority spin, and the conduction bottom in the other.", "The remaining notes are on the crystal's structure and ground state.", "The magnetic order is undecided, since the lowest states are too close to rank with confidence. The spins lie 7.6 Å or more apart and hardly couple, so they would be paramagnetic at all but the lowest temperatures.", "The gap depends on the order: in r²SCAN+rVV10 and on the same k-points, another state, with opposed spins and no net moment, has a gap that is 0.09 eV wider."]}, "run_times": {"this_property": ["HSE06 single point with band energies (39 atoms, 3×3×3 k-mesh, bands at 8 k-points, spin-polarised): 39 s on 32 vCPUs (AMD EPYC)."]}}